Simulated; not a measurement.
{"formula": "Ti3Ru", "space_group": "Immm", "property": "relaxed structure and formation energy", "method": {"name": "r²SCAN", "program": "dft", "known_error": "On alloys and other crystals with few anions or none in our tests, it missed measured formation enthalpies by 0.05 eV per atom and volumes by 1.5% on average. Its competing phases and elements may have used one too. Put on one zero, their energies agreed within 0.13 meV per atom in nine of ten, but about one magnetic run in fifty ended in another state."}, "notes": ["A learned potential took the relaxation's first steps, and DFT finished it. No distortion of lower symmetry was looked for, except any that an order of spins or orbitals brings, so the crystal may be unstable against one.", "The hull is built from a list of measured and predicted phases of these elements, in the same method. Most of those were relaxed by a learned potential and then loosely by DFT, which in a few left the potential's cell as it was.", "In our tests the cohesive energies of 22 transition metals missed by 0.4 eV per atom on average, and a compound carries its elements' errors in proportion.", "The states at the Fermi level are averaged over about 0.1 eV.", "A label such as Ti1 counts that element's sites, in the structure's order.", "The formation energy is relative to ω-Ti (lower in r²SCAN than its usual form) and hcp Ru."], "structure": {"cell": {"a": 3.1, "b": 4.484, "c": 9.02}, "sites": [["Ti", "2a", 0, 0, 0], ["Ti", "4j", 0.5, 0, 0.272], ["Ru", "2c", 0.5, 0.5, 0]], "relaxed_in": "r²SCAN", "before_relaxation": {"source": "a calculated one from the Alexandria database", "space_group": "Immm", "cell": {"a": 3.1, "b": 4.501, "c": 9.042}, "sites": [["Ti", "2a", 0, 0, 0], ["Ti", "4j", 0.5, 0, 0.2696], ["Ru", "2c", 0.5, 0.5, 0]]}}, "values": {"formation_energy_eV_per_atom": -0.429, "energy_above_hull_meV_per_atom": 3, "cohesive_energy_eV_per_atom": 5.52, "band_gap_eV": 0.0, "states_at_fermi_level_per_eV_per_atom": 1.02, "unenhanced_sommerfeld_coefficient_mJ_per_K2_per_mol_of_atoms": 2.4, "density_g_per_cm3": 6.48, "volume_Å3_per_atom": 15.67, "magnetic_order": "none", "dimensions_of_bonding": 3, "is_polar": false, "nearest_neighbours_Å": {"Ti–Ru": 2.57}, "neighbours": {"Ti1": "4 Ru at 2.73 Å and 10 Ti (4 at 2.90, 4 at 3.04 and 2 at 3.10 Å)", "Ti2": "4 Ru (2 at 2.57 and 2 at 3.32 Å) and 10 Ti at 2.75 to 3.10 Å", "Ru": "12 Ti (4 at 2.57, 4 at 2.73 and 4 at 3.32 Å) and 2 Ru at 3.10 Å"}, "lowest_mixture_of_other_formulas": [{"formula": "Ti4Ru", "space_group": "R-3m", "share_of_atoms": 0.625, "formation_energy_eV_per_atom": -0.348, "structure_is_by_analogy": true}, {"formula": "Ti2Ru", "space_group": "Cmcm", "share_of_atoms": 0.375, "formation_energy_eV_per_atom": -0.573, "structure_is_from": "OQMD"}], "energy_above_that_mixture_meV_per_atom": 3}, "notes_on_the_results": {"notes": ["Another structure of this formula, one built by analogy with a form of Ti₃Os, in space group Fm-3m, lies 72 meV per atom above the crystal.", "The relaxed crystal is itself among the listed phases, one from Alexandria.", "No lower state came from starting with parallel or opposed spins."]}, "run_times": {"relaxation_and_ground_state": ["The learned potential PET-MAD, first guess at the structure, which DFT may not use (4 atoms): 9 s on 4 vCPUs (AMD EPYC).", "r²SCAN single point, 17 runs: from 5 s (4 atoms, 480 k-points, light settings) to 32 s (8 atoms, 256 k-points, spin-polarised, light settings) on 4 vCPUs, summing to 3.5 min.", "r²SCAN relaxation (4 atoms, 576 k-points, 6 steps): 16 s on 4 vCPUs (Intel Xeon).", "r²SCAN relaxation (4 atoms, 3,456 k-points, 6 steps): 13 s on 16 vCPUs (AMD EPYC).", "r²SCAN single point with band energies (4 atoms, 648 k-points, bands at 520 k-points): 14 s on 4 vCPUs (AMD EPYC).", "Together these used 20 vCPU-minutes."]}}